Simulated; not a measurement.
{"formula": "MgPd5S", "space_group": "P4/mmm", "property": "optical response and colour of a metal", "method": {"name": "r²SCAN", "program": "dft", "known_error": "In our tests on 21 metals, its reflectance near 633 nm missed the measured one by 4 percentage points in the median, but by 19 to 28 in copper, TiN and AuAl₂, and in an earlier test by 38 in VN."}, "notes": ["The spectrum is that of independent particles, without local fields or spin–orbit coupling. The free electrons' damping isn't calculated, but taken as 0.1 eV. The transitions between bands are smeared by 0.1 eV, and their lifetimes, which would smooth peaks and dips, are left out.", "A reflectance is a flat surface's at normal incidence, and the colour is that of its mirror reflection in daylight. They and ε are means over polarisations. The film is free-standing and has that mean ε, and the sunlight is AM1.5G. The sphere is far smaller than the wavelength, and a value for a range is a mean over photon energy.", "The lowest plasmon is taken as the first energy at which ε₁ rises through zero with an ε₂ under 2, or under 5 if that zero is sharp. The strongest peak of energy loss can lie far higher. Over 8 eV ε₁ often grazes zero, so the plasmon can be many eV wide, and another zero could have counted. Its energy hasn't been tested against measurement."], "structure": {"cell": {"a": 3.941, "c": 6.867}, "sites": [["Mg", "1a", 0, 0, 0], ["Pd", "1c", 0.5, 0.5, 0], ["Pd", "4i", 0, 0.5, 0.2891], ["S", "1d", 0.5, 0.5, 0.5]], "relaxed_in": "r²SCAN", "starting_structure": "a calculated one, made by putting other elements into a structure from the Materials Project or the Crystallography Open Database and relaxing it with the learned potential PET-OMat"}, "values": {"unscreened_plasma_energy_of_free_electrons_eV": 3.23, "least_unscreened_plasma_energy_over_polarisations_eV": 3.02, "polarisation_of_plasmon_and_onset": "along c", "lowest_plasmon_eV": 17.35, "interband_onset_eV": null, "reflectance_percent": {"450 nm": 53, "550 nm": 58, "633 nm": 65, "650 nm": 67}, "permittivity_at_633_nm": {"ε1": -10, "ε2": 21}, "interband_ε2": {"0.5 eV": 19, "0.75 eV": 31, "1 eV": 37, "1.25 eV": 57, "1.5 eV": 48, "2 eV": 20, "3 eV": 12, "5 eV": 5.4}, "plasmonic_quality_−ε1/ε2_at_633_nm": 0.51, "colour_CIELAB": {"L*": 82, "a*": 3, "b*": 6, "C*": 7}, "sunlight_absorbed_by_an_opaque_piece_percent": 38, "daylight_through_a_10_nm_film_percent": 26, "width_of_hyperbolic_range_eV": 0.0, "absorption_of_a_small_sphere_in_water_um2_per_um3": {"400 to 700 nm": 18, "700 to 1350 nm": 2.8}, "mean_interband_ε2_from_800_to_2500_nm": 40}, "ground_state": {"method": "r²SCAN", "program": "dft", "energy_above_hull_meV_per_atom": 30, "magnetic_order": "none"}, "notes_on_the_results": {"notes": ["The free electrons' plasma energy is 3.23 eV (3.0 across c and 3.6 along c). The plasmon is given for light polarised along c, where the crystal conducts best. That polarisation's ε₁ first rises through zero at 0.52 eV, but with an ε₂ of 19 that is too damped to count as a plasmon. The lowest zero that is sharp, or has little loss, is the plasmon at 17.35 eV.", "Up to 8 eV, the mean ε₂ of the transitions between bands has a local peak of 56 at 1.3 eV. For light polarised along c, the ε₂ of the transitions between bands is already over 1 at 0.3 eV, the lowest energy that is looked at, so no onset is given. A clear window, in which it stays under 1 just above the plasmon, is looked for only where the plasmon lies under 5 eV.", "At 633 nm, depending on the polarisation, it reflects 68% across c and 61% along c, a contrast of 6 points by the unrounded values.", "The absorption of a small sphere of it in water has no strong, clear peak between 0.5 and 5 eV, but rises to 75 μm² per μm³ by 5 eV. The sphere's plasmon needs ε₁ near −3.5 and a small ε₂.", "From 5.99 eV to 6.57 eV, ε₁ is negative for one polarisation and positive for another, and that is the widest of several such stretches. But to count as hyperbolic it has to be larger in size than ε₂ in both, and no such range is 0.05 eV wide. Within that stretch it comes nearest at 6.40 eV, where ε is 0.18 + 4.0i across c and −0.33 + 4.4i along c."]}, "run_times": {"this_property": ["r²SCAN single point with independent-particle optics (7 atoms, 576 k-points, 112 bands, k·p interpolation between the k-points): 72 s on 4 vCPUs (AMD EPYC)."]}}